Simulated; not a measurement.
{"formula": "Mg3Ag4Ga", "space_group": "R-3m", "property": "orbital make-up of the electronic states", "method": {"name": "r²SCAN, with Löwdin's projections of the states", "program": "our DFT code", "known_error": "In our tests on 61 crystals, our DFT code and VASP agreed within 0.05 eV on a centre and 1 point on a share nine times in ten, but another choice of orbitals often changes a share by 10 to 60% of itself, and typically moves a centre by 0.1 eV, or by 0.3 for an early metal's d and 0.7 for a metal's p."}, "notes": ["Our DFT code projects the states on free atoms' orbitals, made orthogonal by Löwdin's method, and our own script averages over energy, so counts and shares are approximate.", "A shell's centre is the mean energy of the middle 80% of its filled states, over all its element's atoms, and its marks are the means around their 10% and 90% points. Its count includes its share of the bonds, so a formally empty shell has one too.", "Energies are from the Fermi level, and states are counted down to −12 eV, or −17 for Ga 4s and Ga 4p. A shell may have gaps between its marks, so its centre is a mean and needn't be a level. Weight in a distant band can pull a mark far out, and the centre too.", "Densities of states are of both spins, and are converged to about 5%, except beside narrow peaks and in dips. Those at the Fermi level are averaged over about 0.1 eV, so beside a steep edge they take in its tail."], "caution": "Some of these results are doubtful; see the notes after them.", "structure": {"cell": {"a": 4.618, "c": 22.724}, "sites": [["Mg", "3a", 0, 0, 0], ["Mg", "6c", 0, 0, 0.2498], ["Ag", "6c", 0, 0, 0.1259], ["Ag", "6c", 0, 0, 0.3769], ["Ga", "3b", 0, 0, 0.5]], "relaxed_in": "r²SCAN", "starting_structure": "a calculated one, made by putting other elements into a structure from the Materials Project or the Crystallography Open Database and relaxing it with the learned potential PET-OMat"}, "values": {"filled_shells": {"Ag 4d": {"electrons_per_atom": 9.9, "centre_eV": -5.54, "lower_mark_eV": -6.3, "upper_mark_eV": -4.7}, "Ga 4s": {"electrons_per_atom": 1.5, "centre_eV": -6.56, "lower_mark_eV": -8.8, "upper_mark_eV": -1.6}, "Ga 4p": {"electrons_per_atom": 3.2, "centre_eV": -3.13, "lower_mark_eV": -6.5, "upper_mark_eV": -0.7}}, "states_at_the_fermi_level_per_eV_per_atom": 0.24, "mean_states_per_eV_per_atom_in_ranges_from_the_fermi_level": {"−1.5 to 0 eV": 0.28, "−0.3 to 0 eV": 0.26, "0 to 0.3 eV": 0.23, "0 to 1.5 eV": 0.24}, "shares_at_the_fermi_level_percent": {"Ga 4p": 21, "Ag 4d": 6, "Ga 4s": 4, "the rest": 69}, "states_at_the_fermi_level_per_eV_per_atom_of_its_element": {"Ag 4d": 0.03, "Ga 4s": 0.078, "Ga 4p": 0.4}}, "ground_state": {"method": "r²SCAN", "program": "our DFT code", "energy_above_hull_meV_per_atom": 8, "magnetic_order": "none"}, "notes_on_the_results": {"notes": ["Within 1.5 eV of the Fermi level the density of states, per eV and atom and averaged over about 0.1 eV, is highest (0.32) at −1.40 eV. Within 1.5 eV of the Fermi level it is lowest (0.20) at +0.95 eV.", "The rest of the states lies in shells that aren't named, such as most elements' outer s, or in no orbital, as between the atoms. At the Fermi level it is so large that the named shells are a poor description. Most metals' empty p shells aren't projected on, so their neighbours' counts and shares take in part of that weight."]}, "run_times": {"this_property": ["Our DFT code, r²SCAN single point with density of states (8 atoms, 9×9×9 k-mesh, 17×17×17 k-mesh for the density of states): 24 s on 16 vCPUs (AMD EPYC)."]}}